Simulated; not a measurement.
{"material": "amorphous SiO₂/largely crystalline HfO₂ with an oxide layer of 75% Yb and 25% In", "family": "dipole layers between amorphous silica and largely crystalline hafnia", "design": {"dopant": "Yb", "codopant": "In", "share": 25}, "added_cations_1e14_per_cm2": {"In": 1.81, "Yb": 5.44}, "method": "Learned potentials made this structure. NEP89 quenched the two films, and PET-MAD relaxed them, and then, with every mass set to 25 u, melted the middle of the stack at 5000 K, held it at 3200 K for 4.5 ps, cooled it to 1400 K in 9 ps and then to 100 K, and relaxed it. r²SCAN in VASP at 420 eV (PAW, Γ point, dipole correction) then relaxed it for up to 12 steps, towards 0.12 eV/Å. Atoms tagged 0 stayed where the potentials put them, and those tagged 2 moved as one body. A threshold shift is the vacuum step of a blank, which is the same stack with a layer of HfO₂, less this stack's. The learned potential is poor for open 4f shells, so it melted Lu in place of Yb, and only the DFT relaxation tells the two apart. There Yb is trivalent, with its 4f electrons held in the core, so their levels are left out of the gap. Our DFT code has no PAW file of Eu, Gd or Yb with 4f in the core, so VASP calculated these cells. The undoped ones are our DFT code's.", "check_against_measurements": "This method missed its check: for six elements, differences between mean shifts were 0.32 V off, where 0.25 was allowed and predicting no change gives 0.44. That supports a large change's direction, and not its size. The other quantities are unchecked. No measured shift was compared for In. No measured shift was compared for Yb.", "limits": "There is no silicon channel, gate metal or fixed charge, and the layer was put at the interface by hand. The potentials have no explicit long-range electrostatics. PET-MAD's energies favour large dipoles more than r²SCAN's do, so it probably exaggerates differences between layers. The slab's free faces can set its gap. The melt's height is fixed by an assumed volume for each oxide, which the added thickness mostly repeats.", "note": "This is one small glass. Its step scatters from glass to glass by 0.6 to 1.2 V, depending on the layer, so only the mean of many is a prediction. A state's shares are of its weight inside VASP's PAW spheres, and another division would give other shares.", "zero_of_the_shifts": "The blank only adds HfO₂ to HfO₂, which should shift nothing, yet its vacuum step lies 0.26 ± 0.05 V from that of the stack with no layer, for an unknown cause. So the zero of these shifts is unsure by about that much, and those from the blank were mostly more negative than the measured ones. This layer's mean shift is negative from the blank and positive from the stack with no layer, so the calculation doesn't show which way it moves a threshold.", "threshold_shift_of_all_cells_V": {"mean": -0.165, "standard_error": 0.072, "cells": 125, "mean_from_the_stack_with_no_layer": 0.103}, "r2SCAN": {"vacuum_step_hafnia_less_silica_eV": -0.713, "slab_gap_eV": 3.421, "highest_filled_state_shares": {"O": 0.94, "Si": 0.0, "Hf": 0.06, "Yb": 0.0, "In": 0.0}, "lowest_empty_state_shares": {"O": 0.42, "Si": 0.01, "Hf": 0.1, "Yb": 0.1, "In": 0.37}, "threshold_shift_V": -1.109, "largest_force_left_eV_per_angstrom": 0.204, "dopants": {"In": {"effective_coordination_number": 4.48, "oxygen_bond_angstrom": 2.102, "share_of_its_oxygens_on_Si": 0.4, "share_of_its_oxygens_on_Hf": 0.6}, "Yb": {"effective_coordination_number": 5.31, "oxygen_bond_angstrom": 2.2, "share_of_its_oxygens_on_Si": 0.53, "share_of_its_oxygens_on_Hf": 0.6}}, "Si_O_Si_bridges": 40, "oxygens_on_one_Si": 16, "O_O_bonds": 0}, "structure_from_the_learned_potentials": {"cell_angstrom": [10.5, 10.5, 29.0], "elements": "O O Si O O O O O O Si Si Si Si O O Si O Si O O O Si Si O O Si O O Si O O O O Si O Si Si O O Si O O O O O O O O Si O O O Si O O O O Si Si Si Si O Si Si O O O O O Si O O Hf O O Hf O Hf Hf O O O Hf Hf O O Hf O Hf O Hf O O O Hf O Hf O O O O O Hf O O O O O O O O O O O O O O O O Hf O O Hf Hf O O O Hf O O Hf Hf O O O Hf O O Hf Hf O Hf Hf Hf O Yb Yb Yb O O O O O O O O O In Yb O Yb Yb In O", "tags": "11001001010010001110111011101010100111100110100101100101011000010011101021212121212121112222221211111221222211121111211111121122221122221221212211111111111111111111", "positions_angstrom": [[9.634, 9.022, 9.613], [4.306, 8.57, 9.872], [0.344, 5.976, 6.205], [9.718, 9.804, 5.394], [3.242, 4.418, 9.976], [4.152, 6.838, 7.892], [7.251, 0.693, 5.278], [8.056, 6.942, 14.176], [0.529, 8.757, 7.513], [8.763, 8.56, 10.882], [0.458, 9.596, 8.885], [3.5, 6.407, 6.465], [3.006, 9.049, 10.749], [6.832, 5.11, 6.755], [0.654, 3.058, 7.937], [5.507, 4.121, 6.624], [7.067, 0.163, 9.674], [8.601, 6.338, 12.816], [8.011, 5.526, 9.177], [6.113, 8.684, 7.898], [9.322, 1.726, 9.976], [4.866, 4.344, 9.599], [7.083, 6.229, 10.305], [4.323, 5.068, 6.008], [9.4, 7.482, 11.913], [0.624, 4.853, 13.594], [4.693, 0.094, 13.98], [5.189, 3.599, 8.132], [0.262, 2.067, 9.244], [5.562, 2.706, 5.752], [3.192, 7.427, 15.305], [8.28, 10.356, 7.482], [5.452, 3.548, 10.91], [6.818, 10.139, 8.165], [4.544, 0.043, 5.362], [2.278, 3.714, 11.096], [4.351, 0.857, 15.387], [2.897, 7.987, 11.967], [7.398, 7.83, 10.314], [5.759, 1.071, 5.915], [3.595, 9.379, 7.512], [3.226, 0.035, 11.276], [5.57, 5.806, 9.848], [9.48, 6.137, 7.135], [1.646, 4.804, 12.178], [8.721, 3.647, 7.486], [3.735, 7.748, 5.503], [0.851, 3.554, 14.469], [0.486, 8.895, 5.878], [4.473, 4.816, 13.374], [7.427, 5.736, 11.815], [1.92, 6.02, 6.683], [4.563, 8.34, 8.316], [1.551, 8.999, 17.783], [1.916, 9.595, 5.434], [7.402, 1.683, 11.873], [0.292, 7.362, 5.309], [10.252, 10.497, 14.837], [4.835, 3.517, 12.4], [8.717, 0.44, 6.01], [3.476, 9.358, 5.884], [0.119, 4.393, 5.727], [10.071, 3.192, 6.721], [8.111, 0.847, 10.734], [9.642, 1.796, 6.008], [0.574, 0.648, 8.509], [1.217, 6.226, 14.285], [1.21, 2.689, 10.448], [5.672, 2.712, 13.495], [8.234, 5.179, 7.622], [8.524, 9.985, 11.625], [5.866, 0.78, 7.511], [6.66, 5.935, 22.195], [10.26, 8.818, 19.772], [4.911, 7.048, 21.904], [4.938, 7.612, 19.703], [6.659, 4.562, 23.667], [4.922, 2.248, 19.814], [1.413, 3.271, 23.295], [4.864, 6.196, 18.121], [3.162, 4.562, 23.666], [6.694, 1.135, 20.135], [8.412, 8.521, 23.291], [3.11, 5.086, 18.264], [1.414, 9.776, 21.708], [10.375, 8.916, 15.517], [10.08, 5.168, 18.264], [1.217, 3.947, 17.832], [3.16, 5.935, 22.193], [3.161, 9.812, 23.667], [10.161, 0.688, 22.191], [10.161, 4.564, 23.668], [3.161, 2.121, 23.722], [6.661, 7.371, 23.72], [5.044, 3.685, 15.318], [1.413, 4.526, 21.711], [1.444, 7.773, 19.686], [1.7, 1.329, 18.084], [9.634, 5.093, 13.056], [10.248, 1.122, 20.033], [6.315, 4.754, 16.255], [8.409, 4.526, 21.712], [8.412, 3.271, 23.295], [3.137, 8.797, 19.905], [10.161, 2.123, 23.719], [3.16, 7.371, 23.718], [4.911, 1.8, 21.905], [10.161, 7.374, 23.719], [8.475, 4.023, 18.05], [8.687, 0.16, 14.503], [4.825, 1.054, 18.272], [8.41, 9.776, 21.707], [6.665, 8.775, 19.74], [10.173, 6.378, 16.52], [10.172, 3.585, 19.773], [3.106, 1.036, 20.157], [8.411, 7.05, 21.904], [3.147, 6.253, 20.083], [6.621, 6.255, 20.07], [8.384, 2.496, 19.561], [4.755, 8.892, 18.106], [3.273, 3.506, 19.472], [1.23, 7.526, 16.161], [6.661, 0.685, 22.194], [5.677, 1.716, 15.806], [3.529, 4.206, 16.479], [10.16, 9.814, 23.661], [1.412, 8.521, 23.291], [4.911, 9.773, 21.71], [1.413, 1.803, 21.904], [8.45, 7.878, 19.639], [1.363, 2.51, 19.713], [4.912, 4.524, 21.709], [6.662, 2.121, 23.721], [6.662, 9.812, 23.666], [4.912, 8.519, 23.293], [10.174, 6.306, 19.943], [8.411, 1.802, 21.903], [3.161, 0.685, 22.195], [3.183, 10.292, 18.446], [1.411, 7.051, 21.902], [6.741, 5.174, 18.201], [10.16, 5.936, 22.195], [4.912, 3.27, 23.293], [1.687, 6.526, 17.996], [3.074, 6.523, 13.314], [10.217, 10.482, 18.149], [8.436, 7.843, 16.038], [6.616, 9.06, 16.089], [6.38, 3.524, 19.298], [3.598, 10.278, 16.312], [0.135, 0.964, 16.105], [3.235, 2.004, 15.0], [1.674, 9.077, 9.814], [8.575, 9.088, 17.93], [0.89, 0.153, 13.712], [8.387, 1.231, 18.103], [1.507, 2.58, 16.189], [6.9, 0.836, 13.68], [8.184, 6.596, 18.024], [2.712, 0.825, 13.035], [6.713, 10.285, 18.149], [4.748, 8.411, 16.081], [3.297, 2.837, 12.095]]}, "structure_after_r2SCAN": {"cell_angstrom": [10.5, 10.5, 29.0], "elements": "O O Si O O O O O O Si Si Si Si O O Si O Si O O O Si Si O O Si O O Si O O O O Si O Si Si O O Si O O O O O O O O Si O O O Si O O O O Si Si Si Si O Si Si O O O O O Si O O Hf O O Hf O Hf Hf O O O Hf Hf O O Hf O Hf O Hf O O O Hf O Hf O O O O O Hf O O O O O O O O O O O O O O O O Hf O O Hf Hf O O O Hf O O Hf Hf O O O Hf O O Hf Hf O Hf Hf Hf O Yb Yb Yb O O O O O O O O O In Yb O Yb Yb In O", "tags": "11001001010010001110111011101010100111100110100101100101011000010011101021212121212121112222221211111221222211121111211111121122221122221221212211111111111111111111", "positions_angstrom": [[9.617, 9.055, 9.598], [4.309, 8.547, 9.872], [0.344, 5.976, 6.205], [9.718, 9.804, 5.394], [3.259, 4.435, 9.908], [4.152, 6.838, 7.892], [7.251, 0.693, 5.278], [8.052, 6.939, 14.076], [0.529, 8.757, 7.513], [8.744, 8.568, 10.854], [0.458, 9.596, 8.885], [3.5, 6.407, 6.465], [3.018, 9.132, 10.688], [6.832, 5.11, 6.755], [0.654, 3.058, 7.937], [5.507, 4.121, 6.624], [7.061, 0.181, 9.666], [8.626, 6.318, 12.74], [8.006, 5.536, 9.164], [6.113, 8.684, 7.898], [9.333, 1.723, 9.942], [4.878, 4.36, 9.561], [7.075, 6.236, 10.281], [4.323, 5.068, 6.008], [9.41, 7.472, 11.841], [0.698, 4.892, 13.47], [4.804, 0.05, 13.783], [5.189, 3.599, 8.132], [0.273, 2.067, 9.234], [5.562, 2.706, 5.752], [3.314, 7.422, 15.115], [8.28, 10.356, 7.482], [5.499, 3.526, 10.812], [6.818, 10.139, 8.165], [4.544, 0.043, 5.362], [2.308, 3.717, 11.023], [4.48, 0.83, 15.191], [2.939, 8.228, 12.032], [7.375, 7.838, 10.298], [5.759, 1.071, 5.915], [3.595, 9.379, 7.512], [3.243, 0.176, 11.012], [5.557, 5.828, 9.838], [9.48, 6.137, 7.135], [1.698, 4.852, 12.054], [8.721, 3.647, 7.486], [3.735, 7.748, 5.503], [0.964, 3.594, 14.327], [0.486, 8.895, 5.878], [4.557, 4.818, 13.237], [7.441, 5.708, 11.767], [1.92, 6.02, 6.683], [4.563, 8.34, 8.316], [1.676, 9.035, 17.558], [1.916, 9.595, 5.434], [7.489, 1.735, 11.855], [0.292, 7.362, 5.309], [10.39, 10.503, 14.618], [4.88, 3.495, 12.292], [8.717, 0.44, 6.01], [3.476, 9.358, 5.884], [0.119, 4.393, 5.727], [10.071, 3.192, 6.721], [8.124, 0.868, 10.707], [9.642, 1.796, 6.008], [0.574, 0.648, 8.509], [1.316, 6.266, 14.127], [1.221, 2.694, 10.423], [5.697, 2.65, 13.351], [8.234, 5.179, 7.622], [8.482, 9.985, 11.607], [5.866, 0.78, 7.511], [6.803, 5.978, 21.893], [10.384, 8.829, 19.504], [5.054, 7.092, 21.602], [5.08, 7.649, 19.43], [6.802, 4.605, 23.365], [5.049, 2.282, 19.531], [1.555, 3.314, 22.993], [4.997, 6.237, 17.842], [3.305, 4.606, 23.364], [6.828, 1.18, 19.841], [8.554, 8.565, 22.989], [3.248, 5.121, 18.03], [1.556, 9.82, 21.406], [10.555, 8.929, 15.263], [10.226, 5.2, 18.009], [1.36, 3.998, 17.612], [3.303, 5.978, 21.89], [3.303, 9.855, 23.365], [10.304, 0.732, 21.889], [10.304, 4.608, 23.366], [3.304, 2.164, 23.419], [6.804, 7.414, 23.418], [5.163, 3.656, 15.138], [1.555, 4.569, 21.409], [1.574, 7.81, 19.428], [1.849, 1.362, 17.851], [9.69, 5.105, 12.972], [10.404, 1.149, 19.769], [6.457, 4.711, 16.022], [8.552, 4.57, 21.41], [8.554, 3.314, 22.992], [3.28, 8.813, 19.64], [10.304, 2.166, 23.417], [3.303, 7.414, 23.415], [5.054, 1.843, 21.602], [10.304, 7.417, 23.417], [8.608, 4.096, 17.825], [8.805, 0.124, 14.378], [4.939, 1.089, 17.997], [8.552, 9.819, 21.405], [6.796, 8.813, 19.468], [10.295, 6.444, 16.315], [10.303, 3.601, 19.504], [3.259, 1.058, 19.882], [8.553, 7.094, 21.601], [3.298, 6.278, 19.81], [6.763, 6.294, 19.79], [8.505, 2.554, 19.291], [4.903, 8.933, 17.852], [3.412, 3.528, 19.213], [1.368, 7.554, 15.963], [6.803, 0.729, 21.892], [5.828, 1.66, 15.605], [3.668, 4.19, 16.281], [10.303, 9.858, 23.358], [1.555, 8.565, 22.989], [5.053, 9.816, 21.408], [1.555, 1.846, 21.602], [8.569, 7.912, 19.371], [1.497, 2.549, 19.47], [5.055, 4.567, 21.407], [6.805, 2.164, 23.418], [6.804, 9.856, 23.364], [5.054, 8.562, 22.991], [10.301, 6.331, 19.669], [8.554, 1.845, 21.601], [3.303, 0.729, 21.893], [3.315, 10.31, 18.199], [1.553, 7.094, 21.6], [6.873, 5.212, 17.932], [10.303, 5.98, 21.893], [5.055, 3.313, 22.991], [1.833, 6.552, 17.757], [3.161, 6.553, 13.147], [10.356, 10.523, 17.912], [8.586, 7.952, 15.834], [6.739, 9.165, 15.79], [6.498, 3.556, 19.004], [3.689, 10.253, 16.082], [0.312, 0.958, 15.875], [3.378, 1.994, 14.81], [1.659, 9.026, 9.804], [8.693, 9.164, 17.687], [0.934, 0.197, 13.41], [8.538, 1.303, 17.841], [1.666, 2.59, 15.997], [7.001, 0.779, 13.614], [8.264, 6.672, 17.733], [2.829, 0.791, 12.876], [6.853, 10.359, 17.895], [4.902, 8.403, 15.844], [3.335, 2.845, 12.001]]}, "run_times": ["melt and quench of 2 cells with the learned potential PET-MAD, 64 runs (164 atoms): 4,088 to 6,541 s each on 4 vCPUs (AMD EPYC).", "r²SCAN relaxation in VASP, 127 runs (164 atoms): 902 to 9,894 s each on 16 vCPUs (AMD EPYC, Intel Xeon).", "HSE06 single point in VASP, 4 runs (164 atoms): 1,234 to 2,274 s each on 16 vCPUs (AMD EPYC).", "r²SCAN relaxation in VASP, with no result as it passed its time limit: 24,004 s on 16 vCPUs (AMD EPYC)."]}